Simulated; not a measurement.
{"formula": "Sr2AuZn3Ge4", "space_group": "P-4m2", "property": "Bader charges", "method": {"name": "r²SCAN, with Bader's analysis of the density", "program": "our DFT code", "known_error": "In our tests on over 100 crystals, our DFT code's and VASP's mean charges of an element differed by 0.01 e in the median, and by about 0.3 e at most, in perchlorates, where our DFT code's match a calculation with all the electrons."}, "notes": ["Sites are numbered by element in the order of the structure's list, and are given only where an element's atoms differ by 0.05 e or more.", "A Bader charge is not an oxidation state: in a salt it's usually smaller, and in an alloy it also counts how the atoms share the space.", "Our own script averages the atoms' charges, and gives any maximum of the density on a bond between two like atoms of a non-metal or metalloid to those atoms.", "Electrons between the atoms, as in an electride, count as an atom's unless the density has a maximum there.", "The values leave out spin–orbit coupling."], "values": {"mean_charges_e": {"Sr": 1.4, "Au": -0.82, "Zn": 0.06, "Ge": -0.54}, "charges_of_unlike_sites_e": {"Zn1": 0.24, "Zn2": -0.02}, "mean_basin_volumes_Å3": {"Sr": 18.8, "Au": 24.9, "Zn": 16.7, "Ge": 23.1}}, "structure": {"cell": {"a": 4.389, "c": 10.64}, "sites": [["Sr", "2g", 0, 0.5, 0.2492], ["Au", "1a", 0, 0, 0], ["Zn", "1b", 0.5, 0.5, 0], ["Zn", "2g", 0, 0.5, 0.6314], ["Ge", "1c", 0.5, 0.5, 0.5], ["Ge", "1d", 0, 0, 0.5], ["Ge", "2g", 0, 0.5, 0.8646]], "relaxed_in": "r²SCAN", "starting_structure": "a calculated one from the Alexandria database"}, "ground_state": {"method": "r²SCAN", "program": "our DFT code", "energy_above_hull_meV_per_atom": 33, "magnetic_order": "none"}, "run_times": {"this_property": ["Our DFT code, r²SCAN single point with Bader charges (10 atoms, 432 k-points): 30 s on 4 vCPUs (AMD EPYC)."]}}